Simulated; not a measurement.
{"formula": "Ba3(VO)2(PO4)4", "space_group": "P-1", "property": "point defect", "of": {"defect": "Ba vacancy", "site": ["Ba", "2i", 0.421, 0.7863, 0.412]}, "method": {"name": "HSE06 supercell at one k-point, with the atoms held where r²SCAN left them after a search in PBEsol, and corrected for its size", "program": "VASP 6.6.1, with our DFT code for the band gap and the permittivities, and pydefect 0.10.1 for the correction", "known_error": "This sort of defect wasn't checked systematically, but donors' levels deeper than 0.1 eV were 0.3 eV from measured ones on average, and anion vacancies' 0.5 eV; it binds localised holes less deeply than our study in r²SCAN, by up to 2 eV in the widest gaps."}, "notes": ["Each charge's spin was chosen at a k-point that splits degenerate levels, and in PBEsol unless another came close there, so a higher one may be the true one. Only the nearest neighbours are listed, so longer bonds may be left out.", "In such a compound of V, HSE06's gap may be too wide as well as too narrow, and the levels' depths err with it.", "The remaining notes are on the crystal's structure and ground state.", "The gap in r²SCAN is typically 20 to 30% too narrow, by our tests."], "caution": "Some of these results are doubtful; see the notes after them.", "structure": {"cell": {"a": 4.747, "b": 8.826, "c": 9.494, "alpha": 89.07, "beta": 77.82, "gamma": 79.05}, "sites": [["Ba", "1a", 0, 0, 0], ["Ba", "2i", 0.421, 0.7863, 0.412], ["V", "2i", 0.2522, 0.5998, 0.7682], ["P", "2i", 0.1906, 0.6288, 0.1348], ["P", "2i", 0.2879, 0.1492, 0.2873], ["O", "2i", -0.0031, 0.7548, 0.2378], ["O", "2i", 0.0055, 0.2041, 0.2263], ["O", "2i", 0.0543, 0.4826, 0.1317], ["O", "2i", 0.2042, 0.1006, 0.4431], ["O", "2i", 0.2399, 0.5433, 0.6098], ["O", "2i", 0.2689, 0.6865, 0.9831], ["O", "2i", 0.4417, 0.2886, 0.2932], ["O", "2i", 0.4748, 0.575, 0.1959], ["O", "2i", 0.4717, 0.0162, 0.1895]], "relaxed_in": "r²SCAN", "starting_structure": "a guess, made by putting other elements into another crystal's structure, and relaxing or resizing it with learned potentials"}, "values": {"host_band_gap_eV": 3.22, "stable_charges": [2, -2], "transition_levels": [{"charges": "+2/-2", "above_valence_band_eV": 1.27, "below_conduction_band_eV": 1.95}]}, "ground_state": {"method": "r²SCAN", "program": "our DFT code", "energy_above_hull_meV_per_atom": 0, "magnetic_order": "none"}, "notes_on_the_results": {"notes": ["Charges from +4 to −2 were calculated, in a supercell of 81 atoms whose images lie 10.8 Å apart. There, at one mean-value k-point, away from Γ, VASP relaxed 65 defect structures with PBEsol, and then, with r²SCAN, the best at each charge that the defect held. A relaxation stops, often at its first step in the second functional, once it is predicted to gain under 4 meV more in the first or 8 meV in the second, and that gain is counted. One that runs out of steps may have up to 50 meV left. The size correction (after Kumagai and Oba) uses a static permittivity of 8.5 to 15.4 by axis. Of two sites it is on the one that is lowest at a charge of −2, by 0.44 eV in PBEsol. Its other charges were started only there, and on another site its levels may differ.", "VASP then ran HSE06 on five of the defect's structures and on the perfect cell, with the atoms held. Those are the states that were stable in r²SCAN or might become so, and the hybrid hasn't tested any other charge. The valence-band top is the perfect cell's highest level, moved by r²SCAN's step from its k-point to the true top, and the gap of 3.2 eV is HSE06's by our DFT code.", "As the Fermi level rises through the gap, the defect's charge goes from +2 to −2. (+2/−2) lies 1.27 eV above the valence-band top and 1.95 eV below the conduction-band bottom. It takes more than one electron at once (negative U), and there the charge +1 lies 0.30 eV higher, 0 lies 0.75 eV higher and −1 lies 0.28 eV higher.", "Counting from the valence-band top, the study from r²SCAN's energies, in the same gap, has (+2/−1) at 1.21 eV; (−1/−2) at 1.48 eV. That study's energy at a charge of −1 isn't plain r²SCAN's, whose self-interaction tends to spread a carrier. The trapped hole's energy is taken from its orbital, as calculated in the same structure without that carrier.", "At a charge of −2, its 10 nearest O (at first 2.73 to 3.04 Å away) move by up to 0.4 Å outwards and 0.2 Å inwards. At a charge of +2, with two unpaired electrons and 97% of the atoms' spin on two O, one O atom nearby moves 1.1 Å towards the site, and then has 1 O at 1.22 Å, while 3 other O atoms move 0.5 to 0.8 Å.", "At a charge of +2, HSE06 leaves a force of 2.0 eV/Å, net of any in the perfect cell, on an atom, so that state might gain up to some tenths of an eV by relaxing. With self-interaction taken out, the study in r²SCAN traps a hole 1.48 eV from the valence-band top, at a charge of −1. Methods can differ by half an eV or more on such a carrier, even on one structure.", "At a charge of +2 and 0 at least one starting structure didn't settle, or rearranged the whole cell, and is left out. At a charge of 0 or above, the vacancy's holes can bond the anions around it in many ways. So further starting structures brought those anions together, or moved one towards the empty site. The most promising new structures, if any, were also relaxed in r²SCAN, and count where it finds them clearly lower. A still lower one isn't ruled out."]}, "run_times": {"this_property": ["Our DFT code, r²SCAN single point (27 atoms, 36 k-points): 8 s on 16 vCPUs (Intel Xeon).", "Our DFT code, HSE06 single point with band energies (27 atoms, 36 k-points, bands at 3 k-points): 7.8 min on 32 vCPUs (Intel Xeon).", "Our DFT code, r²SCAN single point with band energies (27 atoms, 63 k-points, bands at 4 k-points): 11 s on 16 vCPUs (Intel Xeon).", "Our DFT code, r²SCAN DFPT Γ-point phonons, permittivity and Born charges with their ground state (27 atoms, 48 k-points, further k-points of its own for the field's response): 2.3 min on 16 vCPUs (Intel Xeon).", "pydefect, finite-size charge corrections, 60 runs: 2 to 4 s each on 4 vCPUs, summing to 2.2 min.", "Its runs, timed or not, include those on the perfect crystal, and the semilocal search for the defect's structures."]}}